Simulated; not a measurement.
{"formula": "IrAl", "space_group": "Pm-3m", "property": "an error bar on a formation energy", "method": {"name": "BEEF-vdW's ensemble, starting from the crystal as relaxed in r²SCAN", "program": "VASP 6.6.1", "settings": {"compare": "elements"}, "run_in": "BEEF-vdW", "as_run": ["Energies in BEEF-vdW, by VASP. Each spread is one standard deviation over its ensemble of functionals, with the structures and densities held.", "The crystal was relaxed again in BEEF-vdW, without spin, as its ground state had no moments, and its volume grew by 2.7%."], "by_quantity": ["formation energy: BEEF-vdW, with its ensemble's spread"], "in_general": "The crystal, its elements and competing phases are relaxed in BEEF-vdW, which has an ensemble of variants (Wellendorff et al., 2012). All variants are GGAs with the same dispersion, so their spread misses shared errors. Of our 124 nonmagnetic compounds, 65% had a measured enthalpy within one spread. BEEF-vdW's formation enthalpies averaged 0.18 eV per atom too shallow for insulators, 0.12 for carbides, nitrides and borides, and about right for intermetallics. VASP gives the energies, their parts, forces and stresses, and ASE makes the ensemble's members from the parts. Our own scripts step the structures to their minima, take differences between phases, and work out the members' spread and shares."}, "notes": ["Energies in BEEF-vdW, by VASP. Each spread is one standard deviation over its ensemble of functionals, with the structures and densities held.", "It wasn't set against any competing phase."], "values": {"formation_energy_in_BEEF-vdW_in_eV_per_atom": -0.947, "spread_of_the_formation_energy_over_BEEF-vdW's_ensemble_in_eV_per_atom": 0.08}, "structure": {"cell": {"a": 2.993}, "sites": [["Ir", "1a", 0, 0, 0], ["Al", "1b", 0.5, 0.5, 0.5]], "relaxed_in": "r²SCAN", "starting_structure": "a calculated one from the Open Quantum Materials Database"}, "notes_on_the_results": {"notes": ["The crystal was relaxed again in BEEF-vdW, without spin, as its ground state had no moments, and its volume grew by 2.7%.", "Formation energy: −0.947 eV per atom, with a spread of 0.080, from fcc Ir (space group Fm-3m) and fcc Al (space group Fm-3m)."], "on_the_method": {"uncertainty_of_the_calculation": {"formation energy": "0.08 eV per atom"}}}, "run_times": {"this_calculation": ["VASP, BEEF-vdW single point (2 atoms, 256 k-points, light settings): 10 s on 16 vCPUs (AMD EPYC).", "The learned potential PET-OMat, finite-difference Hessian to precondition DFT's relaxation, 2 runs (2 atoms): 12 s each on 4 vCPUs (AMD EPYC).", "VASP, BEEF-vdW relaxation, 2 runs (2 atoms, 3 steps): 42 s (4,000 k-points) and 48 s (13×13×13 k-mesh) on 16 vCPUs (AMD EPYC).", "VASP, BEEF-vdW single point with its error ensemble, 3 runs: from 16 s to 21 s (both of those: 1 atom, 19×19×19 k-mesh) on 16 vCPUs (AMD EPYC), summing to 54 s.", "Together these used 43 vCPU-minutes."]}}